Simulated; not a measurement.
{"material": "P4/mmm CoPt(101) on I4/mcm TiSb₂(112)", "family": "joints between two conductors", "design": {"substrate": "TiSb2", "film": "CoPt", "fit": 1}, "method": "One abrupt interface between two stoichiometric slabs in vacuum, at 0 K, with the film strained to the substrate. Indices are on the axes of each space group's standard setting. Each crystal was relaxed beforehand in r²SCAN+rVV10 in VASP. The learned potential PET-MAD ranked its faces and endings, and with D3 chose the arrangement, and but for magnetic metals and some other magnets set the film's thinning and inner displacements and each slab's far face, which DFT holds as they are. r²SCAN+rVV10 in our DFT code (PAW, 480 eV, dipole correction) relaxed up to 6 Å on each side of the interface, and the same atoms of each slab alone, for up to three pairs of endings. The values are those of the pair with the highest work of separation less the cost of its two cuts, which is the potential's.", "check_against_measurements": {"summary": "The works were compared with published values for 30 pairs. The 6 pairs of solid elements, whose values rest on estimated surface energies, were 0.27 J/m² off (root mean square), but the 24 of a metal on a carbide, nitride or boride, mostly measured as liquid drops and then raised by 28% (the median by which the solid metals' calculated surface energies exceed their liquids' measured surface tensions), were 1.3 J/m² too high on average, and their differences hardly beat predicting none (1.15 against 1.26 J/m²). The work functions of 41 faces, nearly all of elements, were 0.31 eV off, and 0.11 eV too low on average. Works between other compounds, and the distance, are unchecked. About a fifth of the library was added after this comparison: most of its magnets, ordered alloys and semimetals, every crystal of over 24 atoms, and those with Pr, Nd or a noble gas.", "properties": {"work of separation": {"bar": "missed, with an error in a change of 1.18 J/m², against a bar of 0.45 and 1.44 for predicting no change", "least_change_taken_as_resolved": "1.45 J/m²"}, "contact potential": {"bar": "missed, with an error in a change of 0.41 eV, against a bar of 0.30 and 0.82 for predicting no change", "least_change_taken_as_resolved": "0.45 eV"}}}, "known_limit": "Where a line on other endings gives only their values, their warnings weren't printed. Such an ending may have a field, charge in its bands, next to no gap or rearranged atoms, as about half of those in a test of junctions did.", "warnings": ["Nothing tests whether the two crystals would react, or whether this interface could be grown. Other faces, endings or oxygen contents can give very different values."], "substrate": {"formula": "TiSb2", "space_group": "I4/mcm", "lattice_lengths_A": [6.677, 6.677, 5.785], "face": "(112)", "cells_in_the_ending": 1, "outer_planes_before_relaxing": "Sb, Ti₂Sb₂ at 0.7 Å, Sb at 1.5 Å, Sb at 2.5 Å", "bare_work_function_eV": 4.52}, "film": {"formula": "CoPt", "space_group": "P4/mmm", "lattice_lengths_A": [2.672, 2.672, 3.711], "face": "(101)", "cells_in_the_ending": 1, "outer_planes_before_relaxing": "CoPt, CoPt at 2.2 Å", "note": "The lattice lengths are the unstrained crystal's, and the bare levels the strained film's.", "bare_work_function_eV": 4.98}, "fit": "4 cells of CoPt(101) on 1 of TiSb₂(112), with [010] along [11-1], in 52.3 Å² and 78 atoms; the film is strained by +3.6% and +3.2% in the plane and −3.8% along its normal", "values": {"work_of_separation_J_per_m2": 2.83, "shortest_distance_across_A": 2.55, "contact_potential_eV": 0.46}, "standard_errors": {}, "definitions": {"work_of_separation_J_per_m2": "The energy to part the interface into two relaxed slabs, with the film still strained.", "shortest_distance_across_A": "The shortest distance between an atom of the substrate and one of the film.", "contact_potential_eV": "The film's work function less the substrate's, on the bare faces that join."}, "search": ["the learned potential PET-MAD, with D3's dispersion, relaxed 32 placings of 3 pairs of endings, and has a work of separation of 3.48 J/m² for this one", "TiSb₂ ends, before relaxing and in one cell of its face, in Sb, Ti₂Sb₂ at 0.7 Å, Sb at 1.5 Å, Sb at 2.5 Å", "CoPt ends, before relaxing and in one cell of its face, in CoPt, CoPt at 2.2 Å", "CoPt's (101) is (111) on the fcc-like axes that are often used for it", "the potential has no spin, and was given Ni in place of Co", "in the search, ferromagnetic CoPt kept its bulk's structure throughout"], "other_endings": ["in the same DFT with TiSb₂ ending in TiSb, Sb at 0.7 Å, Sb at 1.7 Å, Ti₂Sb₂ at 2.5 Å, which ranks 0.46 J/m² behind: contact potential +0.71 eV and work of separation 2.38 J/m² (its joined cell's furthest atom, of Pt, moved 0.38 Å)", "in the same DFT with TiSb₂ ending in Sb, Sb at 1.0 Å, Ti₂Sb₂ at 1.7 Å, Sb at 2.5 Å, which ranks 0.83 J/m² behind: contact potential +0.31 eV and work of separation 2.07 J/m² (its joined cell's furthest atom, of Sb, moved 0.81 Å)"], "bonding": "shortest distance across 2.55 Å (Co–Sb, the film's atom first); contacts within 1.17 times their covalent radii and 0.7 Å of both atoms' shortest: Co–Sb 7.6 per nm² at 2.55–2.74 Å, Pt–Ti 7.6 per nm² at 2.61–2.67 Å, Pt–Sb 11.5 per nm² at 2.69–2.97 Å, Co–Ti 3.8 per nm² at 3.27–3.30 Å", "structure": {"cell_A": [[5.537, 0.0, 0.0], [0.0, 9.443, 0.0], [0.0, 0.0, 38.4]], "symbols": "Sb Ti Ti Sb Sb Sb Sb Ti Ti Sb Sb Sb Sb Ti Ti Sb Sb Sb Sb Ti Ti Sb Sb Sb Sb Ti Ti Sb Sb Sb Co Pt Co Pt Co Pt Co Pt Co Pt Co Pt Co Pt Co Pt Co Pt Co Pt Co Pt Co Pt Co Pt Co Pt Co Pt Co Pt Co Pt Co Pt Co Pt Co Pt Co Pt Co Pt Co Pt Co Pt", "substrate_atoms": 30, "positions_from_the_learned_potential_A": [[3.29, 2.36, 7.54], [4.29, 4.76, 8.45], [4.29, 9.41, 8.45], [1.45, 5.62, 8.18], [1.45, 8.54, 8.17], [0.39, 2.36, 8.9], [4.29, 7.08, 10.02], [0.26, 0.02, 10.79], [0.25, 4.7, 10.79], [3.01, 0.92, 10.79], [3.0, 3.8, 10.78], [1.8, 7.08, 11.5], [0.23, 2.36, 12.5], [1.76, 4.72, 13.25], [1.76, 0.0, 13.25], [4.53, 5.65, 13.25], [4.53, 8.52, 13.25], [3.29, 2.36, 14.02], [1.72, 7.08, 14.98], [3.27, 9.43, 15.73], [3.27, 4.73, 15.72], [0.46, 0.91, 15.63], [0.46, 3.81, 15.62], [4.84, 7.09, 16.59], [3.35, 2.37, 17.57], [4.85, 4.77, 18.2], [4.86, 9.41, 18.21], [2.09, 5.61, 18.3], [2.1, 8.52, 18.31], [0.71, 2.38, 18.45], [2.1, 0.93, 30.86], [3.48, 8.02, 30.86], [2.1, 8.76, 28.78], [3.48, 1.68, 28.78], [2.1, 7.15, 26.69], [3.48, 0.07, 26.69], [2.1, 0.82, 24.6], [3.48, 7.9, 24.6], [2.1, 8.65, 22.52], [3.48, 1.57, 22.52], [2.1, 2.32, 20.43], [3.48, 9.4, 20.43], [2.1, 5.65, 30.86], [3.48, 3.29, 30.86], [2.1, 4.04, 28.78], [3.48, 6.4, 28.78], [2.1, 2.43, 26.69], [3.48, 4.79, 26.69], [2.1, 5.54, 24.6], [3.48, 3.18, 24.6], [2.1, 3.93, 22.52], [3.48, 6.29, 22.52], [2.1, 7.04, 20.43], [3.48, 4.68, 20.43], [4.87, 0.93, 30.86], [0.71, 8.02, 30.86], [4.87, 8.76, 28.78], [0.71, 1.68, 28.78], [4.87, 7.15, 26.69], [0.71, 0.07, 26.69], [4.87, 0.82, 24.6], [0.71, 7.9, 24.6], [4.87, 8.65, 22.52], [0.71, 1.57, 22.52], [4.87, 2.32, 20.43], [0.71, 9.4, 20.43], [4.87, 5.65, 30.86], [0.71, 3.29, 30.86], [4.87, 4.04, 28.78], [0.71, 6.4, 28.78], [4.87, 2.43, 26.69], [0.71, 4.79, 26.69], [4.87, 5.54, 24.6], [0.71, 3.18, 24.6], [4.87, 3.93, 22.52], [0.71, 6.29, 22.52], [4.87, 7.04, 20.43], [0.71, 4.68, 20.43]], "relaxed_positions_A": [[3.29, 2.36, 7.54], [4.29, 4.76, 8.45], [4.29, 9.41, 8.45], [1.45, 5.62, 8.18], [1.45, 8.54, 8.17], [0.39, 2.36, 8.9], [4.29, 7.08, 10.02], [0.26, 0.02, 10.79], [0.25, 4.7, 10.79], [3.01, 0.92, 10.79], [3.0, 3.8, 10.78], [1.8, 7.08, 11.5], [0.23, 2.36, 12.5], [1.76, 4.72, 13.25], [1.76, 0.0, 13.25], [4.53, 5.65, 13.25], [4.53, 8.52, 13.25], [3.29, 2.36, 13.98], [1.72, 7.08, 14.96], [3.26, 9.44, 15.7], [3.26, 4.73, 15.7], [0.46, 0.91, 15.63], [0.46, 3.81, 15.64], [4.82, 7.08, 16.55], [3.31, 2.36, 17.43], [4.81, 4.73, 18.12], [4.81, 9.42, 18.13], [2.04, 5.63, 18.21], [2.07, 8.53, 18.22], [0.7, 2.35, 18.56], [2.1, 0.96, 30.97], [3.49, 8.04, 30.97], [2.1, 8.79, 28.88], [3.49, 1.71, 28.88], [2.1, 7.18, 26.8], [3.49, 0.1, 26.8], [2.08, 0.8, 24.67], [3.51, 7.92, 24.67], [2.07, 8.64, 22.57], [3.5, 1.46, 22.64], [2.26, 2.38, 20.6], [3.5, 9.35, 20.4], [2.1, 5.68, 30.97], [3.49, 3.32, 30.97], [2.1, 4.07, 28.88], [3.49, 6.43, 28.88], [2.1, 2.46, 26.8], [3.49, 4.82, 26.8], [2.09, 5.55, 24.67], [3.46, 3.19, 24.67], [2.11, 3.94, 22.56], [3.47, 6.28, 22.57], [2.06, 7.08, 20.53], [3.49, 4.74, 20.37], [4.87, 0.96, 30.97], [0.72, 8.04, 30.97], [4.87, 8.79, 28.88], [0.72, 1.71, 28.88], [4.87, 7.18, 26.8], [0.72, 0.1, 26.8], [4.89, 0.82, 24.69], [0.73, 7.89, 24.68], [4.91, 8.65, 22.54], [0.72, 1.56, 22.56], [4.68, 2.39, 20.59], [0.71, 9.44, 20.36], [4.87, 5.68, 30.97], [0.72, 3.32, 30.97], [4.87, 4.07, 28.88], [0.72, 6.43, 28.88], [4.87, 2.46, 26.8], [0.72, 4.82, 26.8], [4.86, 5.54, 24.67], [0.69, 3.19, 24.67], [4.84, 3.93, 22.53], [0.67, 6.25, 22.55], [4.87, 7.09, 20.43], [0.69, 4.63, 20.38]], "largest_force_eV_per_A": 0.054}, "run_times": ["structure search with the learned potential PET-MAD and D3 (78 atoms): 147 s on 16 vCPUs (AMD EPYC).", "r²SCAN+rVV10 relaxation of a slab in our DFT code, 9 runs (30 to 78 atoms): 47 to 3,920 s each on 16 vCPUs (AMD EPYC, Intel Xeon).", "r²SCAN+rVV10 single point of a slab in our DFT code, 3 runs (78 atoms): 538 to 1,799 s each on 60 vCPUs (AMD EPYC, Intel Xeon).", "r²SCAN+rVV10 single point of a slab in our DFT code, 4 runs (30 to 48 atoms): 23 to 85 s each on 16 vCPUs (AMD EPYC).", "r²SCAN+rVV10 single point of a slab in our DFT code, with no result as it stopped with an error, 6 runs: 9,898 to 19,767 s each on 16 vCPUs (AMD EPYC, Intel Xeon)."]}